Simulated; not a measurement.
{"formula": "K3ScS3", "space_group": "C2/m", "property": "electric field gradients and quadrupole couplings", "method": {"name": "r²SCAN+rVV10", "program": "dft", "known_error": "In our tests on 74 crystals, 83 quadrupole couplings of various elements lay typically 10% from the measured ones, and within 25% four times in five, though small ones can be far off."}, "notes": ["The gradients are for atoms at rest. Vzz is the tensor's principal value of largest size. A coupling is the size of eQVzz/h, for the isotope's tabulated quadrupole moment Q (Stone, IAEA, INDC(NDS)-0833, 2021). A site's number counts its element's sites in the structure's order.", "The remaining notes are on the crystal's structure and ground state.", "The gap in r²SCAN+rVV10 is typically 20 to 30% too narrow, by our tests."], "caution": "Some of these results are doubtful; see the notes after them.", "structure": {"cell": {"a": 8.6, "b": 13.129, "c": 7.63, "beta": 100.06}, "sites": [["K", "4g", 0, 0.179, 0], ["K", "4h", 0, 0.2495, 0.5], ["K", "4i", 0.3863, 0, 0.1361], ["Sc", "4i", 0.177, 0, 0.6426], ["S", "4i", 0.1007, 0, 0.3124], ["S", "8j", 0.1938, 0.3511, 0.2259]], "relaxed_in": "r²SCAN+rVV10", "starting_structure": "a calculated one from the Alexandria database"}, "values": {"sites": {"K1": {"Vzz_1e21_V_per_m2": -0.41, "asymmetry": 0.89, "isotope": "39K", "quadrupole_coupling_size_MHz": 0.605, "highest_NQR_line_MHz": 0.34}, "K2": {"Vzz_1e21_V_per_m2": -1.51, "asymmetry": 0.97, "isotope": "39K", "quadrupole_coupling_size_MHz": 2.2, "highest_NQR_line_MHz": 1.26}, "K3": {"Vzz_1e21_V_per_m2": -1.28, "asymmetry": 0.54, "isotope": "39K", "quadrupole_coupling_size_MHz": 1.86, "highest_NQR_line_MHz": 0.974}, "Sc": {"Vzz_1e21_V_per_m2": 3.68, "asymmetry": 0.08, "Vzz_axis": "at 89° to its shortest bond (to S)", "isotope": "45Sc", "quadrupole_coupling_size_MHz": 19.6, "highest_NQR_line_MHz": 4.19}, "S1": {"Vzz_1e21_V_per_m2": -1.08, "asymmetry": 0.13, "isotope": "33S", "quadrupole_coupling_size_MHz": 1.81, "highest_NQR_line_MHz": 0.909}, "S2": {"Vzz_1e21_V_per_m2": -2.56, "asymmetry": 0.66, "isotope": "33S", "quadrupole_coupling_size_MHz": 4.29, "highest_NQR_line_MHz": 2.29}}}, "ground_state": {"method": "r²SCAN+rVV10", "program": "dft", "energy_above_hull_meV_per_atom": 28, "magnetic_order": "none"}, "notes_on_the_results": {"notes": ["Where the asymmetry is near 1, Vzz's sign and axis say little."]}, "run_times": {"this_property": ["r²SCAN+rVV10 single point with electric field gradients (14 atoms, 96 k-points): 9 s on 16 vCPUs (AMD EPYC)."]}}